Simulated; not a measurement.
{"formula": "CaAg2SiTe4", "space_group": "I-42m", "property": "infrared spectrum", "method": {"name": "r²SCAN+rVV10, from the harmonic vibrations at Γ and the Born charges, with the response to a field in r²SCAN", "program": "dft", "known_error": "In our tests of r²SCAN on 200 measured infrared and Raman lines of 41 crystals, half of the frequencies were within 1.6% and nine in ten within 7%, soft ones worst, but no intensity was compared with a measurement."}, "notes": ["By symmetry, the optical modes are 2A1 + 2B1, seen in Raman spectra alone; 4B2 + 6E, seen in both Raman and infrared spectra; and A2, seen in neither.", "Only a few kinds of bond are examined in naming a mode's motion, so it may also stretch others.", "The lines are at their harmonic, transverse frequencies, and a negative one is imaginary. Stability away from Γ wasn't calculated. Intensities are areas, averaged over directions and for a mole of the formula as it's written. A relative one has the largest as 100, and is null where symmetry forbids the line. Brackets give the direction of the field that is absorbed. Only the main shares of the kinetic energy are given.", "The values leave out spin–orbit coupling.", "The remaining notes are on the crystal's structure and ground state.", "r²SCAN+rVV10 puts Cu's and Ag's filled d levels too high, so such a compound's gap is typically 0.6 to 1.1 eV too narrow, and can close."], "caution": "Some of these results are doubtful; see the notes after them.", "values": {"infrared_active_lines": 10, "strongest_line_cm-1": 345, "its_intensity_km_per_mol": 414, "total_intensity_km_per_mol": 1411, "highest_polar_longitudinal_frequency_cm-1": 361, "lines": [{"frequency_cm-1": -11, "symmetry": "E (⊥ c)", "relative_intensity": 0, "raman_active": true, "kinetic_energy": "Te 64%, Ag 24%"}, {"frequency_cm-1": 32, "symmetry": "B1", "relative_intensity": null, "raman_active": true, "kinetic_energy": "Ag 81%, Te 19%"}, {"frequency_cm-1": 59, "symmetry": "E (⊥ c)", "relative_intensity": 0, "raman_active": true, "kinetic_energy": "Ag 54%, Te 41%"}, {"frequency_cm-1": 60, "symmetry": "B2 (∥ c)", "relative_intensity": 3, "raman_active": true, "kinetic_energy": "Ca 46%, Te 40%"}, {"frequency_cm-1": 95, "symmetry": "B2 (∥ c)", "relative_intensity": 10, "raman_active": true, "kinetic_energy": "Ag 61%, Te 33%"}, {"frequency_cm-1": 101, "symmetry": "A1", "relative_intensity": null, "raman_active": true, "kinetic_energy": "Te 100%"}, {"frequency_cm-1": 118, "symmetry": "A2", "relative_intensity": null, "raman_active": false, "kinetic_energy": "Te 100%"}, {"frequency_cm-1": 122, "symmetry": "E (⊥ c)", "relative_intensity": 2, "raman_active": true, "kinetic_energy": "Ag 57%, Te 41%"}, {"frequency_cm-1": 140, "symmetry": "B1", "relative_intensity": null, "raman_active": true, "kinetic_energy": "Te 81%, Ag 19%"}, {"frequency_cm-1": 143, "symmetry": "E (⊥ c)", "relative_intensity": 31, "raman_active": true, "kinetic_energy": "Te 60%, Ag 38%"}, {"frequency_cm-1": 155, "symmetry": "B2 (∥ c)", "relative_intensity": 17, "raman_active": true, "kinetic_energy": "Te 52%, Ca 47%"}, {"frequency_cm-1": 157, "symmetry": "A1", "relative_intensity": null, "raman_active": true, "kinetic_energy": "Te 100%"}, {"frequency_cm-1": 174, "symmetry": "E (⊥ c)", "relative_intensity": 96, "raman_active": true, "kinetic_energy": "Ca 82%, Te 18%"}, {"frequency_cm-1": 345, "symmetry": "E (⊥ c)", "relative_intensity": 100, "raman_active": true, "kinetic_energy": "Si 88%", "motion": "stretches Si–Te"}, {"frequency_cm-1": 348, "symmetry": "B2 (∥ c)", "relative_intensity": 81, "raman_active": true, "kinetic_energy": "Si 90%", "motion": "stretches Si–Te"}]}, "structure": {"cell": {"a": 6.788, "c": 11.22}, "sites": [["Ag", "4d", 0, 0.5, 0.25], ["Ca", "2a", 0, 0, 0], ["Si", "2b", 0, 0, 0.5], ["Te", "8i", 0.2137, 0.2137, 0.3707]], "relaxed_in": "r²SCAN+rVV10", "starting_structure": "a calculated one from the Alexandria database"}, "ground_state": {"method": "r²SCAN+rVV10", "program": "dft", "energy_above_hull_meV_per_atom": 83, "magnetic_order": "none"}, "notes_on_the_results": {"notes": ["The second strongest line, at 174 cm⁻¹, is 96% as strong as the strongest, so a small error could make them change places.", "The Born charges, as means over directions and each element's atoms, are 1.01 for Ag, 2.45 for Ca, 2.41 for Si and −1.72 for Te. A line's dipole needn't follow from the mean Born charges, since their principal values run from −2.33 to −1.29 for Te.", "The lowest vibration at Γ, at 11i cm⁻¹, is too near zero to tell whether the crystal would distort."]}, "run_times": {"this_property": ["r²SCAN+rVV10 finite-difference Γ-point phonons with their ground state (8 atoms, 75 k-points): 37 s on 16 vCPUs (AMD EPYC).", "r²SCAN DFPT permittivity and Born charges with their ground state (8 atoms, 75 k-points, further k-points of its own for the field's response): 20 s on 16 vCPUs (AMD EPYC).", "Together these used 15 vCPU-minutes."]}}